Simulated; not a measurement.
{"material": "La on GaN(10-10)", "family": "contacts to nitride semiconductors", "design": {"semiconductor": "GaN", "face": "(10-10)", "contact": "La"}, "name": "La on GaN(10-10)", "semiconductor": "GaN", "semiconductor_face": "(10-10)", "contact": "La", "contact_structure": "fcc", "contact_space_group": "Fm-3m", "spin": "none, so any magnetic order is left out", "terminating_element": null, "segregated_element": null, "method": "Periodic cells of alternating semiconductor and contact, each with two interfaces and its own orientation of the contact, which takes the strain. The learned potential PET-MAD chose each cell's endings and arrangement. Our DFT code then relaxed all but the semiconductor's middle in r²SCAN (PAW, 480 eV). A barrier joins r²SCAN's Fermi level to the bulk's HSE06 band edges through the electrostatic potential in that middle, with spin–orbit coupling in the valence edge. It and the interface energy are means of the cell's two interfaces. The interface energy is against the bulk semiconductor and the strained contact, whose strain energy is the learned potential's, at the chemical potentials given, which are in the middle of any range that is left free, and against the pure element for any added atoms. That with no reservoir has each cell at the potentials that favour it least, of those that the two crystals allow. A relaxation has settled once its forces are under 0.12 eV/Å and the next step promises under 0.03 eV, or once they are under 0.35 eV/Å and two steps have gained under 0.03 eV.", "check_against_measurements": {"summary": "This method failed its comparison with measurements on such contacts. Against published electron barriers of 13 contacts on GaN and AlN, it was 1.16 eV off (root mean square), though studies of n-type and p-type layers differ by more than that among themselves. Within one study, the difference between two contacts was 1.00 eV off, which is worse than the 0.42 eV of predicting none. AlGaN₂, BN, most compounds and interface energies are unchecked. That comparison came before the search was made to favour stoichiometric faces, and a rerun of most of its cases was still worse than predicting none. The calculated gaps of GaN and AlN are 3.15 and 5.61 eV, against a measured 3.43 (Liu et al., MRS Proceedings) and 6.02 (Physical Review B 82, 075208, 2010). So these values are this method's, and aren't known to be a real contact's.", "properties": {}}, "notes": ["every interface is clean and at 0 K; the search lets the outer 3 to 4 Å of each crystal mix, which for a reactive metal can take up most or all of the contact, as that may be only 11 Å thick", "the search is short and can miss the lowest arrangement, and the barriers have no image lowering or band bending", "the k-mesh is shifted to leave out the zone's centre, so states at a band's very edge aren't sampled; a negative barrier means that the Fermi level lies in the band, and its size is rough", "VASP supplied the band edges' small steps from the k-mesh to the true extrema, and the spin–orbit shift", "in choosing the cells, any more or less N than a stoichiometric face has was priced at whichever end of the semiconductor's range of chemical potentials favours it least"], "caution": "Some of these results are doubtful; see the notes after them.", "electron_barrier_eV": 0.68, "hole_barrier_eV": 2.47, "hse06_band_gap_eV": 3.15, "interface_energy_J_per_m2": -1.02, "interface_energy_with_no_reservoir_J_per_m2": -0.86, "values_are": "means over the cells", "cells_without_a_result": 0, "barrier_standard_error_eV": 0.27, "barrier_standard_error_is": "from the 0.27 eV by which such a contact's cells usually scatter", "chemical_potentials_against_the_elements_eV": {"Ga": -0.65, "N": -0.65, "La": 0.0}, "cells": [{"contact_face": "(311)", "contact_strains_percent": [-1.5, -3.2], "area_angstrom2": 66.2, "formula": "Ga60La24N62", "electron_barrier_eV": 0.68, "hole_barrier_eV": 2.47, "interface_energy_J_per_m2": -1.02, "k_mesh": [4, 4, 1], "largest_force_eV_per_angstrom": 0.118, "relaxation_settled": true, "thickest_mixed_layer_angstrom": 3.4, "contact_atoms": 24, "contact_atoms_over_3.6_angstrom_from_the_semiconductors": 2, "structure_from_the_learned_potential": {"lattice_angstrom": [[-6.377, 0.0, 0.0], [-3.188, -10.388, 0.0], [-1.164, 0.821, 34.125]], "species": ["La", "La", "La", "La", "N", "Ga", "La", "La", "La", "La", "N", "N", "La", "N", "N", "N", "Ga", "N", "Ga", "Ga", "Ga", "N", "N", "N", "Ga", "N", "Ga", "Ga", "Ga", "Ga", "N", "Ga", "N", "Ga", "Ga", "N", "N", "N", "N", "N", "N", "Ga", "Ga", "Ga", "Ga", "Ga", "N", "Ga", "N", "Ga", "N", "Ga", "N", "Ga", "N", "Ga", "N", "Ga", "N", "Ga", "N", "Ga", "N", "Ga", "N", "Ga", "N", "Ga", "N", "Ga", "N", "Ga", "N", "Ga", "N", "Ga", "N", "Ga", "N", "Ga", "N", "Ga", "N", "Ga", "N", "Ga", "N", "Ga", "N", "Ga", "N", "Ga", "N", "Ga", "N", "Ga", "N", "Ga", "N", "Ga", "N", "Ga", "N", "Ga", "N", "Ga", "N", "Ga", "N", "Ga", "Ga", "N", "Ga", "N", "Ga", "N", "N", "N", "Ga", "N", "Ga", "N", "N", "Ga", "Ga", "Ga", "La", "N", "N", "N", "La", "La", "La", "La", "La", "Ga", "Ga", "La", "La", "La", "La", "La", "La", "La", "La", "La"], "cartesian_positions_angstrom": [[-4.997, -7.76, -19.683], [-0.499, -4.932, -17.968], [-7.218, -8.093, -16.178], [-2.598, -0.529, -14.321], [-1.142, -2.352, -13.742], [-9.607, -9.114, -14.465], [-6.491, -4.637, -13.747], [-3.295, -6.792, -12.284], [-6.295, -1.195, -12.123], [-3.075, -3.148, -12.14], [-4.756, -4.934, -12.16], [-1.717, -5.079, -12.116], [-6.486, -8.306, -11.919], [-4.774, -1.966, -10.169], [-7.951, -7.261, -10.155], [-4.804, -7.228, -10.189], [-1.661, 0.015, -10.164], [-1.601, -1.995, -10.208], [-4.697, 0.031, -10.089], [-4.859, -5.226, -10.201], [-7.931, -5.282, -10.161], [-3.202, -4.566, -9.31], [-6.346, -9.705, -9.132], [-3.195, -9.813, -9.21], [-3.197, -7.862, -9.197], [-6.392, -4.589, -9.235], [-6.384, -2.616, -9.227], [-3.192, -2.577, -9.159], [-6.354, -7.753, -9.049], [-3.196, -5.207, -7.409], [-3.192, -7.169, -7.384], [-6.382, -0.04, -7.351], [-6.381, -1.993, -7.381], [-3.179, -0.008, -7.294], [-6.379, -5.177, -7.351], [-3.185, -1.96, -7.345], [-6.376, -7.126, -7.283], [-4.77, -9.75, -6.427], [-7.98, -9.754, -6.441], [-1.612, -4.565, -6.466], [-4.773, -4.559, -6.463], [-1.59, -2.612, -6.433], [-4.787, -2.605, -6.436], [-4.765, -7.794, -6.408], [-7.99, -7.795, -6.415], [-1.598, -5.192, -4.598], [-7.976, -7.146, -4.598], [-4.779, -5.19, -4.597], [-4.779, -7.145, -4.594], [-7.974, -10.388, -4.586], [-4.783, -1.957, -4.61], [-4.779, -10.392, -4.58], [-1.593, -1.96, -4.61], [-3.188, -7.789, -3.682], [-3.188, -9.746, -3.682], [-6.377, -7.789, -3.682], [-6.377, -9.746, -3.682], [-6.377, -2.595, -3.682], [-6.377, -4.552, -3.682], [-3.188, -2.595, -3.682], [-3.188, -4.552, -3.682], [-6.377, -5.192, -1.841], [-6.377, -7.148, -1.841], [-3.188, -5.192, -1.841], [-3.188, -7.148, -1.841], [-6.377, -10.386, -1.841], [-3.188, -1.955, -1.841], [-3.188, -10.386, -1.841], [-6.377, -1.955, -1.841], [-7.971, -7.789, -0.92], [-7.971, -9.746, -0.92], [-4.783, -7.789, -0.92], [-4.783, -9.746, -0.92], [-4.783, -2.595, -0.92], [-4.783, -4.552, -0.92], [-1.594, -2.595, -0.92], [-1.594, -4.552, -0.92], [-4.783, -5.192, 0.92], [-4.783, -7.148, 0.92], [-1.594, -5.192, 0.92], [-7.971, -7.148, 0.92], [-4.783, -10.386, 0.92], [-1.594, -1.955, 0.92], [-7.971, -10.386, 0.92], [-4.783, -1.955, 0.92], [-6.377, -7.789, 1.841], [-6.377, -9.746, 1.841], [-3.188, -7.789, 1.841], [-3.188, -9.746, 1.841], [-3.188, -2.595, 1.841], [-3.188, -4.552, 1.841], [-6.377, -2.595, 1.841], [-6.377, -4.552, 1.841], [-3.188, -5.192, 3.682], [-3.188, -7.148, 3.682], [-6.377, -5.192, 3.682], [-6.377, -7.148, 3.682], [-3.188, -10.386, 3.682], [-6.377, -1.955, 3.682], [-6.377, -10.386, 3.682], [-3.188, -1.955, 3.682], [-4.788, -7.769, 4.627], [-4.772, -9.728, 4.587], [-7.977, -7.786, 4.628], [-7.98, -9.743, 4.619], [-1.596, -2.584, 4.547], [-1.588, -4.534, 4.569], [-4.772, -2.621, 4.577], [-4.793, -4.576, 4.63], [-7.971, -5.18, 6.342], [-1.56, 0.039, 6.391], [-1.588, -1.92, 6.383], [-4.751, 0.008, 6.447], [-4.711, -1.96, 6.413], [-4.806, -5.222, 6.481], [-4.828, -7.179, 6.52], [-8.012, -7.139, 6.538], [-6.336, -9.761, 7.316], [-3.09, -2.655, 7.312], [-3.195, -4.579, 7.356], [-6.387, -2.528, 7.261], [-6.401, -4.51, 7.455], [-3.187, -9.794, 7.48], [-6.418, -7.819, 7.478], [-3.262, -7.801, 7.514], [-5.917, -0.774, 9.044], [-8.14, -5.4, 9.23], [-2.87, -2.551, 9.416], [-3.354, -7.136, 9.37], [-6.676, -7.521, 9.403], [-4.908, -3.631, 9.496], [-2.608, -0.176, 9.447], [-8.407, -8.614, 10.692], [-5.078, -6.982, 10.934], [-2.182, -2.586, 11.732], [-5.737, -1.286, 11.631], [-4.442, -9.695, 12.481], [-5.229, -3.721, 13.638], [-7.218, -10.25, 13.749], [-2.734, -6.068, 13.625], [-1.147, -1.54, 14.658], [-3.169, -8.675, 15.234], [-4.728, -2.478, 16.971], [-6.96, -0.726, 18.461], [-5.98, -9.494, 16.941], [-4.851, -5.943, 17.513]]}, "structure_relaxed_in_r2scan": {"lattice_angstrom": [[-6.377, 0.0, 0.0], [-3.188, -10.388, 0.0], [-1.751, 0.959, 34.192]], "species": ["La", "La", "La", "La", "N", "Ga", "La", "La", "La", "La", "N", "N", "La", "N", "N", "N", "Ga", "N", "Ga", "Ga", "Ga", "N", "N", "N", "Ga", "N", "Ga", "Ga", "Ga", "Ga", "N", "Ga", "N", "Ga", "Ga", "N", "N", "N", "N", "N", "N", "Ga", "Ga", "Ga", "Ga", "Ga", "N", "Ga", "N", "Ga", "N", "Ga", "N", "Ga", "N", "Ga", "N", "Ga", "N", "Ga", "N", "Ga", "N", "Ga", "N", "Ga", "N", "Ga", "N", "Ga", "N", "Ga", "N", "Ga", "N", "Ga", "N", "Ga", "N", "Ga", "N", "Ga", "N", "Ga", "N", "Ga", "N", "Ga", "N", "Ga", "N", "Ga", "N", "Ga", "N", "Ga", "N", "Ga", "N", "Ga", "N", "Ga", "N", "Ga", "N", "Ga", "N", "Ga", "N", "Ga", "Ga", "N", "Ga", "N", "Ga", "N", "N", "N", "Ga", "N", "Ga", "N", "N", "Ga", "Ga", "Ga", "La", "N", "N", "N", "La", "La", "La", "La", "La", "Ga", "Ga", "La", "La", "La", "La", "La", "La", "La", "La", "La"], "cartesian_positions_angstrom": [[-4.574, -7.973, -19.918], [-0.505, -5.018, -18.31], [-6.818, -7.679, -16.121], [-2.34, -0.092, -14.282], [-1.222, -2.367, -14.012], [-9.087, -9.102, -14.582], [-6.406, -4.65, -13.689], [-3.323, -6.717, -12.352], [-6.254, -1.345, -12.167], [-3.042, -3.097, -12.162], [-4.717, -4.84, -12.085], [-1.69, -5.048, -12.084], [-6.56, -8.204, -11.887], [-4.772, -1.963, -10.174], [-7.961, -7.222, -10.109], [-4.814, -7.186, -10.162], [-1.658, 0.04, -10.247], [-1.579, -1.99, -10.202], [-4.71, 0.069, -10.166], [-4.836, -5.193, -10.164], [-7.94, -5.254, -10.145], [-3.19, -4.536, -9.259], [-6.346, -9.702, -9.147], [-3.206, -9.795, -9.218], [-3.212, -7.855, -9.209], [-6.39, -4.57, -9.211], [-6.374, -2.6, -9.225], [-3.182, -2.545, -9.172], [-6.353, -7.753, -9.047], [-3.193, -5.189, -7.402], [-3.197, -7.148, -7.374], [-6.384, -0.016, -7.384], [-6.377, -1.972, -7.369], [-3.18, 0.01, -7.332], [-6.378, -5.166, -7.349], [-3.182, -1.939, -7.342], [-6.376, -7.117, -7.272], [-4.772, -9.743, -6.423], [-7.981, -9.745, -6.439], [-1.607, -4.549, -6.448], [-4.774, -4.544, -6.448], [-1.589, -2.596, -6.44], [-4.784, -2.591, -6.444], [-4.763, -7.789, -6.414], [-7.995, -7.791, -6.427], [-1.598, -5.193, -4.604], [-7.976, -7.15, -4.595], [-4.78, -5.189, -4.604], [-4.779, -7.145, -4.587], [-7.974, -10.388, -4.6], [-4.783, -1.958, -4.602], [-4.78, -10.392, -4.594], [-1.593, -1.96, -4.6], [-3.188, -7.789, -3.682], [-3.188, -9.746, -3.682], [-6.377, -7.789, -3.682], [-6.377, -9.746, -3.682], [-6.377, -2.595, -3.682], [-6.377, -4.552, -3.682], [-3.188, -2.595, -3.682], [-3.188, -4.552, -3.682], [-6.377, -5.192, -1.841], [-6.377, -7.148, -1.841], [-3.188, -5.192, -1.841], [-3.188, -7.148, -1.841], [-6.377, -10.386, -1.841], [-3.188, -1.955, -1.841], [-3.188, -10.386, -1.841], [-6.377, -1.955, -1.841], [-7.971, -7.789, -0.92], [-7.971, -9.746, -0.92], [-4.783, -7.789, -0.92], [-4.783, -9.746, -0.92], [-4.783, -2.595, -0.92], [-4.783, -4.552, -0.92], [-1.594, -2.595, -0.92], [-1.594, -4.552, -0.92], [-4.783, -5.192, 0.92], [-4.783, -7.148, 0.92], [-1.594, -5.192, 0.92], [-7.971, -7.148, 0.92], [-4.783, -10.386, 0.92], [-1.594, -1.955, 0.92], [-7.971, -10.386, 0.92], [-4.783, -1.955, 0.92], [-6.377, -7.789, 1.841], [-6.377, -9.746, 1.841], [-3.188, -7.789, 1.841], [-3.188, -9.746, 1.841], [-3.188, -2.595, 1.841], [-3.188, -4.552, 1.841], [-6.377, -2.595, 1.841], [-6.377, -4.552, 1.841], [-3.188, -5.192, 3.682], [-3.188, -7.148, 3.682], [-6.377, -5.192, 3.682], [-6.377, -7.148, 3.682], [-3.188, -10.386, 3.682], [-6.377, -1.955, 3.682], [-6.377, -10.386, 3.682], [-3.188, -1.955, 3.682], [-4.788, -7.772, 4.63], [-4.773, -9.729, 4.573], [-7.978, -7.79, 4.637], [-7.977, -9.745, 4.61], [-1.595, -2.583, 4.565], [-1.59, -4.533, 4.555], [-4.774, -2.613, 4.596], [-4.789, -4.569, 4.611], [-7.963, -5.174, 6.345], [-1.56, 0.039, 6.396], [-1.591, -1.922, 6.384], [-4.768, 0.003, 6.465], [-4.718, -1.965, 6.416], [-4.802, -5.216, 6.483], [-4.827, -7.171, 6.499], [-8.019, -7.137, 6.51], [-6.344, -9.758, 7.298], [-3.103, -2.654, 7.323], [-3.182, -4.58, 7.331], [-6.394, -2.523, 7.304], [-6.398, -4.51, 7.425], [-3.19, -9.794, 7.457], [-6.42, -7.814, 7.462], [-3.266, -7.806, 7.506], [-5.973, -0.812, 9.123], [-8.13, -5.448, 9.24], [-2.966, -2.509, 9.361], [-3.347, -7.148, 9.348], [-6.678, -7.501, 9.366], [-4.9, -3.669, 9.546], [-2.659, -0.148, 9.44], [-8.381, -8.686, 10.616], [-5.077, -6.966, 10.92], [-2.196, -2.525, 11.745], [-5.75, -1.259, 11.721], [-4.378, -9.551, 12.64], [-5.368, -3.768, 13.608], [-7.225, -10.408, 13.919], [-2.762, -6.006, 13.295], [-0.744, -1.249, 14.851], [-3.274, -8.302, 15.449], [-4.239, -2.09, 18.13], [-7.435, -0.598, 18.462], [-6.355, -9.222, 16.765], [-5.404, -5.699, 17.697]]}}], "notes_on_the_results": {"notes": ["in its cell the two crystals have mixed, so the interface isn't abrupt: the barrier there is that of the mixed layer found, and not of the contact's own crystal and face, and the interface energy includes the heat of that reaction, as far as this thin cell and short search let it go", "the search could add or remove atoms at the chemical potentials given, as if from a reservoir, and the interface energy includes what that gained; had the two crystals been their only source, with pure elements left over, the same cells would give −0.86 J/m², or less if those elements reacted in turn", "in cell 1 the thin contact has sheared, changed its structure or lost its order, as most atoms in its middle have left its crystal's sites, and the interface energy includes what that gained"]}, "run_times": ["structure search with the learned potential PET-MAD (146 atoms): 419 s on 16 vCPUs (Intel Xeon).", "r²SCAN relaxation in our DFT code (146 atoms): 617 s on 16 vCPUs (Intel Xeon).", "r²SCAN single point in our DFT code (146 atoms): 861 s on 16 vCPUs (Intel Xeon)."]}